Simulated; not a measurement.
{"formula": "ZnRuCl6", "space_group": "C2/m", "property": "magnetic ground state among collinear orders", "method": {"name": "r²SCAN+rVV10", "program": "dft", "known_error": "On insulators without a U in our tests, it told rightly whether a magnet has a net moment or is an antiferromagnet in 124 of 135, missed measured ordered moments by 0.4 μB on average, and gave an order to 9 of 22 that really have none. Its competing phases and elements may have used any of our builds. Put on one zero, their energies agreed within 0.13 meV per atom in nine of ten, but about one magnetic run in fifty ended in another state."}, "notes": ["The moments are spins alone, and a site's is that within a sphere whose radius is about 0.4 of its atom's shortest bond. That holds only a third to three quarters of a 4d or 5d ion's spin.", "A label such as Cl1 counts that element's sites, in the structure's order.", "Without a U, the gap in r²SCAN+rVV10 of a compound with moments on an open d shell can be several times too narrow."], "caution": "Some of these results are doubtful; see the notes after them.", "structure": {"cell": {"a": 6.082, "b": 10.469, "c": 6.07, "beta": 110.64}, "sites": [["Zn", "2a", 0, 0, 0], ["Ru", "2d", 0, 0.5, 0.5], ["Cl", "4i", 0.2718, 0, 0.727], ["Cl", "8j", 0.2514, 0.1533, 0.25]], "relaxed_in": "r²SCAN+rVV10", "starting_structure": "a calculated one from the Alexandria database"}, "values": {"magnetic_order": "antiferromagnetic", "kind_of_order_is_decided_in_this_method": true, "net_moment_μB_per_formula_unit": 0.0, "site_moments_μB": {"Ru": [1.23, -1.23], "Cl1": [0.13, -0.13]}, "list_of_orders": [{"order": "the ground state's order (spins opposed in half of the Ru–Ru pairs at 6.05 Å and all at 6.09 Å)", "energy_meV_per_magnetic_atom": -22}, {"order": "spins opposed in none of the Ru–Ru pairs at 6.05 Å and half at 6.09 Å", "energy_meV_per_magnetic_atom": -14.0}, {"order": "spins opposed in all of the Ru–Ru pairs at 6.05 Å and half at 6.09 Å", "energy_meV_per_magnetic_atom": -12.5}, {"order": "spins opposed in half of the Ru–Ru pairs at 6.05 Å and half at 6.09 Å", "energy_meV_per_magnetic_atom": -11.2}, {"order": "parallel spins", "energy_meV_per_magnetic_atom": 0}]}, "ground_state": {"method": "r²SCAN+rVV10", "program": "dft", "energy_above_hull_meV_per_atom": 36}, "notes_on_the_results": {"notes": ["By their coarse meshes of k-points, the list's energies can be several meV off.", "Spins are opposed in half of the Ru–Ru pairs at 6.05 Å and in all at 6.08 Å. The spins form alternating (1 1 −1) layers, 4.5 Å apart. With its spins parallel, the net moment is 2.00 μB per formula unit, which counts the spin outside the spheres too.", "This is the lowest state found from 11 collinear starts. The list's distances and energies, per Ru, are from rougher runs with fewer k-points, on the structure relaxed from parallel spins. With the two compared states relaxed and with the full k-points, this state lies 22 meV per Ru below parallel spins. The list leaves out further states, from +1.9 up.", "The ground state leaves out spin–orbit coupling, which is strong on Ru, and can change or remove the moments, and with them the order and any gap."]}}